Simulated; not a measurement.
{"formula": "Zr5Rh2Al4", "space_group": "Pbam", "property": "electric field gradients and quadrupole couplings", "method": {"name": "r²SCAN", "program": "dft", "known_error": "In our tests on 74 crystals, 83 quadrupole couplings of various elements lay typically 10% from the measured ones, and within 25% four times in five, though small ones can be far off."}, "notes": ["The gradients are for atoms at rest. Vzz is the tensor's principal value of largest size. A coupling is the size of eQVzz/h, for the isotope's tabulated quadrupole moment Q (Stone, IAEA, INDC(NDS)-0833, 2021). A site's number counts its element's sites in the structure's order."], "caution": "Some of these results are doubtful; see the notes after them.", "values": {"sites": {"Zr1": {"Vzz_1e21_V_per_m2": 3.17, "asymmetry": 0.61, "isotope": "91Zr", "quadrupole_coupling_size_MHz": 13.5, "highest_NQR_line_MHz": 3.8}, "Zr2": {"Vzz_1e21_V_per_m2": -2.88, "asymmetry": 0.38, "isotope": "91Zr", "quadrupole_coupling_size_MHz": 12.3, "highest_NQR_line_MHz": 3.59}, "Zr3": {"Vzz_1e21_V_per_m2": 9.94, "asymmetry": 0.15, "isotope": "91Zr", "quadrupole_coupling_size_MHz": 42.3, "highest_NQR_line_MHz": 12.6}, "Rh": {"Vzz_1e21_V_per_m2": 15.4, "asymmetry": 0.17}, "Al1": {"Vzz_1e21_V_per_m2": -2.02, "asymmetry": 0.71, "Vzz_axis": "towards a neighbouring Rh", "isotope": "27Al", "quadrupole_coupling_size_MHz": 7.16, "highest_NQR_line_MHz": 1.99}, "Al2": {"Vzz_1e21_V_per_m2": -2.02, "asymmetry": 0.42, "Vzz_axis": "towards a neighbouring Rh", "isotope": "27Al", "quadrupole_coupling_size_MHz": 7.15, "highest_NQR_line_MHz": 2.07}}}, "structure": {"cell": {"a": 7.365, "b": 16.82, "c": 3.336}, "sites": [["Zr", "2a", 0, 0, 0], ["Zr", "4g", 0.1304, 0.4237, 0], ["Zr", "4g", 0.2443, 0.2194, 0], ["Rh", "4h", 0.035, 0.3076, 0.5], ["Al", "4h", 0.0723, 0.8501, 0.5], ["Al", "4h", 0.2092, 0.5703, 0.5]], "relaxed_in": "r²SCAN", "starting_structure": "a guess, made by putting other elements into another crystal's structure, and relaxing or resizing it with learned potentials"}, "ground_state": {"method": "r²SCAN", "program": "dft", "energy_above_hull_meV_per_atom": 40, "magnetic_order": "none"}, "notes_on_the_results": {"notes": ["By Löwdin's projections, Al1's p orbital along the axis of Vzz holds 0.91 electrons, and the two across it 0.77 each on average; Al2's p orbital along the axis of Vzz holds 0.89 electrons, and the two across it 0.77 each on average. These counts move charge from anions to cations, so they compare only between sites with like neighbours, and to about 0.03 electron. In our tests an imbalance of under 0.2 electron followed the gradient poorly.", "At Zr1, Zr2, Zr3 and Rh, a coarser mesh of k-points may change the gradient by up to a quarter, or by 0.04 × 10²¹ V/m² where it is small."]}, "run_times": {"this_property": ["r²SCAN single point with electric field gradients, 2 runs (22 atoms): 16 s (220 k-points) and 25 s (450 k-points) on 16 vCPUs (AMD EPYC).", "r²SCAN single point (22 atoms, 220 k-points): 25 s on 16 vCPUs (AMD EPYC).", "Together these used 18 vCPU-minutes."]}}